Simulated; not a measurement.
{"formula": "V2O3F3", "space_group": "P1", "property": "band gap", "method": {"name": "HSE06, without phonons or spin–orbit coupling", "program": "dft", "known_error": "In our tests on seven magnetic oxides of Ti or V, HSE06's gap was 0.9 to 2.2 eV wider than the measured one."}, "notes": ["Whether the gap is direct is judged in the zone of the magnetic cell, which is twice as large as the crystal's primitive cell and folds its bands.", "Excitations within a partly filled d shell can absorb light far below this gap.", "The remaining notes are on the crystal's structure and ground state.", "Another structure of this formula is level with the crystal within the error of learned potentials' estimate, and it wasn't calculated. The estimate rests on a structure that a learned potential relaxed, and DFT didn't.", "r²SCAN+U can choose the wrong magnetic order, or give one to a crystal that really has none.", "A U can give moments to a compound with one d electron that really has none, as it does the metal SrVO₃, and VO₂, whose ions really pair."], "values": {"band_gap_eV": 2.82, "gap_type": "indirect, but nearly direct", "least_direct_gap_eV": 2.83, "sizes_of_the_largest_moments_within_atomic_spheres_μB": {"V": 0.77, "O": 0.13}}, "structure": {"cell": {"a": 5.119, "b": 5.248, "c": 12.581, "alpha": 88.72, "beta": 90, "gamma": 61.38}, "sites": [["V", "1a", 0, 0, 0], ["V", "1a", 0.04, 0.9098, 0.4892], ["V", "1a", 0.3174, 0.3083, 0.6552], ["V", "1a", 0.3402, 0.3004, 0.1614], ["V", "1a", 0.641, 0.678, 0.8205], ["V", "1a", 0.7172, 0.5924, 0.3279], ["O", "1a", 0.0875, 0.439, 0.2547], ["O", "1a", 0.1673, 0.0968, 0.0905], ["O", "1a", 0.2781, 0.6387, 0.5655], ["O", "1a", 0.4175, 0.7632, 0.9202], ["O", "1a", 0.465, 0.9462, 0.7325], ["O", "1a", 0.657, 0.1439, 0.0402], ["O", "1a", 0.7862, 0.3059, 0.3977], ["O", "1a", 0.8512, 0.7709, 0.4291], ["O", "1a", 0.9949, 0.4732, 0.7076], ["F", "1a", 0.1211, 0.6199, 0.0575], ["F", "1a", 0.234, 0.1551, 0.5317], ["F", "1a", 0.3019, 0.8379, 0.3706], ["F", "1a", 0.5303, 0.4121, 0.7612], ["F", "1a", 0.5577, 0.5035, 0.201], ["F", "1a", 0.6203, 0.9645, 0.2356], ["F", "1a", 0.7651, 0.1098, 0.5915], ["F", "1a", 0.8975, 0.8073, 0.8717], ["F", "1a", 0.9504, 0.2814, 0.8982]], "relaxed_in": "r²SCAN+U (U = 1 eV on V)", "starting_structure": "a calculated one from the Alexandria database"}, "ground_state": {"method": "r²SCAN+U", "program": "dft", "energy_above_hull_meV_per_atom": 8, "band_gap_eV": 1.48, "magnetic_order": "antiferromagnetic"}, "run_times": {"this_property": ["HSE06 single point with band energies (48 atoms, 12 k-points, bands at 7 k-points, spin-polarised): 65 s on 32 vCPUs (AMD EPYC)."]}}